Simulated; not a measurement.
{"material": "amorphous Hf₄₉Si₂₆La₂₅ oxide", "family": "amorphous high-κ oxides", "design": {"base": "Hf", "second": "Si", "second_percent": 26, "third": "La", "third_percent": 25, "fourth": null, "fourth_percent": 0, "nitrogen": 0}, "nominal_atomic_percent": {"Hf": 17.04, "La": 8.7, "O": 65.22, "Si": 9.04}, "method": "One cell of this glass, which learned potentials quenched from the melt and DFT then relaxed. One cell's values scatter about the glass's. Springs kept the hot anions from pairing. So fast a quench leaves more disorder than a real glass has, and the composition may really crystallise or unmix. VASP then calculated the cells in r²SCAN+rVV10 at one k-point, without spin. A learned potential proposes how the ions follow a strain or a field, and directions in which it slides are pinned. That can leave one cell's modulus a fifth too high. The moduli are Voigt's averages, an upper bound. Neighbours are counted within 1.32 times the cation's usual distance to its three nearest anions, and their means are over the cations. The mean bond length averages each kind of bond's median. The formation energy is from the elements' crystals and molecules, with no correction. The electrons' responses are plain r²SCAN's. The spectrum is of independent electrons on a finer mesh, with the empty bands raised by HSE06's shift. Tauc's line is fitted where α is 30,000 to 200,000 per cm, and no gap is given where it ends well below the cells' lowest transitions. The index is at 633 nm, from ε∞ in a finite field, with that spectrum's dispersion.", "check_against_measurements": {"summary": "Against measurements on dense films and bulk glasses of oxides and oxynitrides, this method's mean error, and its root-mean-square error in a change, were: density 1% low and 5% (45 cases); Young's modulus 18% low and 21% (29 cases); index 1% high and 3% (34 cases); dielectric constant κ 3% low and 37% (76 cases); Tauc gap 13% low and 23% (31 cases, and 1 with no value). Over amorphous materials of all sorts, they were 1% high and 2% for 50 bond lengths, and 1% high and 13% for 53 coordination numbers. No formation energy or thermal conductivity was compared.", "properties": {"density": {"bar": "met", "least_change_taken_as_resolved": "12%"}, "Young's modulus": {"bar": "missed, with an error in a change of 21% (23% among films), against a bar of 11% and 64% for predicting no change", "least_change_taken_as_resolved": "26%"}, "refractive index": {"bar": "missed, with an error in a change of 4.1% among films, against a bar of 3.5% and 19% for predicting no change", "least_change_taken_as_resolved": "7%"}, "dielectric constant κ": {"bar": "missed, with an error in a change of 37% (45% among films), against a bar of 15% and 90% for predicting no change", "least_change_taken_as_resolved": "57%"}, "Tauc gap": {"bar": "missed, with an error in a change of 23%, against a bar of 9% and 39% for predicting no change", "least_change_taken_as_resolved": "26%"}, "mean bond length": {"bar": "missed, with an error in a change of 2.7% among films, against a bar of 2% and 22% for predicting no change", "least_change_taken_as_resolved": "4%"}, "mean coordination number": {"bar": "missed, with an error in a change of 13% (15% among films), against a bar of 10% and 69% for predicting no change", "least_change_taken_as_resolved": "17%"}}}, "atoms_in_the_cell": {"Hf": 17, "La": 8, "O": 64, "Si": 9}, "density_g_per_cm3": 6.896, "youngs_modulus_gpa": 104.303, "mean_coordination": 5.882, "mean_bond_length_angstrom": 2.143, "formation_energy_ev_per_atom": -3.554, "static_dielectric_constant": 17.689, "refractive_index": 1.935, "tauc_gap_ev": 5.798, "bulk_modulus_gpa": 79.632, "shear_modulus_gpa": 40.689, "electronic_dielectric_constant": 3.651, "hse06_gap_between_levels_at_gamma_ev": 5.48, "failures": [], "structure_from_the_learned_potential": {"cubic_cell_side_angstrom": 11.014, "positions_angstrom": {"Hf": [[0.056, 2.168, 10.292], [1.65, 7.729, 5.707], [1.275, 9.252, 0.456], [9.908, 8.388, 3.649], [9.71, 2.587, 7.292], [8.196, 4.93, 2.68], [3.139, 1.068, 10.981], [3.539, 8.178, 8.612], [9.146, 8.419, 10.844], [8.509, 4.774, 9.729], [7.507, 1.983, 0.479], [8.031, 0.164, 8.553], [7.114, 8.114, 2.6], [4.198, 5.397, 7.241], [1.967, 2.429, 6.065], [4.841, 2.936, 2.132], [9.862, 10.978, 1.887]], "La": [[5.509, 6.149, 0.23], [7.327, 7.689, 7.965], [0.453, 6.442, 8.869], [0.404, 5.805, 1.574], [5.549, 2.369, 5.771], [2.33, 10.581, 3.723], [0.359, 10.212, 7.834], [5.535, 9.886, 0.339]], "O": [[6.655, 6.147, 2.468], [2.355, 2.818, 10.093], [2.972, 10.371, 1.072], [2.299, 7.7, 1.419], [3.702, 9.787, 7.481], [6.006, 4.6, 6.618], [2.497, 6.754, 7.559], [9.219, 6.796, 2.511], [6.245, 10.056, 2.776], [2.88, 1.997, 1.967], [7.567, 3.033, 9.904], [0.814, 1.625, 7.399], [0.348, 9.334, 2.418], [8.938, 4.809, 0.694], [9.599, 1.669, 0.573], [7.85, 1.746, 7.335], [8.022, 8.39, 4.295], [3.731, 6.038, 2.719], [1.734, 8.727, 9.501], [10.168, 4.446, 3.385], [6.76, 3.513, 1.8], [4.005, 4.159, 0.655], [0.243, 7.94, 7.171], [10.414, 3.767, 9.168], [8.618, 4.343, 7.284], [3.39, 6.009, 5.37], [5.597, 1.508, 3.454], [3.115, 1.16, 5.159], [5.049, 7.187, 7.626], [0.357, 3.965, 5.934], [9.749, 1.708, 5.47], [0.679, 3.26, 1.188], [4.585, 8.065, 10.238], [10.98, 7.554, 0.117], [0.646, 0.831, 2.281], [9.761, 10.527, 4.064], [4.118, 3.8, 3.897], [7.684, 4.304, 4.643], [9.219, 6.743, 9.432], [3.389, 3.573, 6.72], [8.777, 9.225, 1.869], [7.409, 0.441, 4.877], [6.241, 10.112, 8.222], [8.876, 9.35, 9.08], [3.905, 4.961, 9.225], [4.849, 1.249, 7.479], [4.932, 8.116, 1.979], [9.86, 1.159, 8.9], [6.819, 5.769, 9.465], [7.183, 8.043, 0.373], [1.103, 2.671, 3.911], [1.648, 5.028, 3.744], [1.752, 5.348, 10.636], [7.802, 6.533, 6.184], [5.219, 1.512, 0.705], [4.191, 0.001, 9.656], [7.996, 0.93, 2.348], [9.125, 10.444, 6.71], [1.31, 0.526, 10.334], [10.395, 10.072, 0.12], [2.998, 8.325, 3.924], [0.253, 7.189, 4.468], [1.438, 9.689, 5.676], [7.368, 0.246, 10.495]], "Si": [[7.574, 4.967, 6.133], [0.373, 4.128, 4.337], [3.286, 5.18, 4.004], [9.014, 0.273, 5.315], [1.299, 2.293, 2.298], [4.767, 10.837, 8.117], [3.483, 7.648, 2.528], [2.965, 4.312, 10.387], [6.812, 0.425, 3.352]]}}, "structure_relaxed_by_dft": {"cubic_cell_side_angstrom": 10.93, "positions_angstrom": {"Hf": [[0.104, 2.159, 10.171], [1.665, 7.676, 5.638], [1.253, 9.249, 0.428], [9.848, 8.34, 3.609], [9.67, 2.582, 7.247], [8.14, 4.849, 2.644], [3.152, 1.056, 10.916], [3.524, 8.198, 8.535], [9.061, 8.32, 10.754], [8.39, 4.724, 9.547], [7.46, 2.017, 0.439], [7.94, 0.195, 8.488], [7.057, 8.009, 2.62], [4.225, 5.416, 7.212], [1.97, 2.402, 6.113], [4.796, 2.899, 2.149], [9.747, 10.909, 1.831]], "La": [[5.517, 6.068, 0.202], [7.341, 7.702, 7.727], [0.466, 6.371, 8.825], [0.534, 5.847, 1.679], [5.553, 2.351, 5.753], [2.318, 10.564, 3.698], [0.322, 10.109, 7.778], [5.506, 9.785, 0.352]], "O": [[6.578, 6.044, 2.55], [2.336, 2.786, 10.022], [2.988, 10.297, 1.111], [2.286, 7.694, 1.369], [3.623, 9.786, 7.328], [5.982, 4.594, 6.54], [2.508, 6.739, 7.527], [9.136, 6.727, 2.489], [6.174, 9.945, 2.775], [2.85, 1.978, 1.995], [7.458, 2.959, 9.7], [0.888, 1.649, 7.547], [0.339, 9.279, 2.359], [8.7, 4.72, 0.633], [9.53, 1.697, 0.537], [7.797, 1.734, 7.194], [7.97, 8.377, 4.298], [3.536, 5.977, 2.678], [1.681, 8.688, 9.386], [10.094, 4.399, 3.383], [6.695, 3.455, 1.801], [3.978, 4.116, 0.68], [0.211, 7.816, 7.048], [10.356, 3.772, 9.082], [8.546, 4.306, 7.256], [3.45, 6.067, 5.336], [5.506, 1.457, 3.449], [3.132, 1.162, 5.194], [5.04, 7.243, 7.522], [0.27, 3.854, 5.975], [9.814, 1.598, 5.488], [0.677, 3.292, 1.203], [4.533, 7.964, 10.173], [10.899, 7.484, 0.127], [0.617, 0.825, 2.217], [9.679, 10.454, 3.996], [4.171, 3.802, 3.908], [7.644, 4.108, 4.612], [9.134, 6.692, 9.326], [3.329, 3.66, 6.64], [8.704, 9.134, 1.852], [7.358, 0.454, 4.843], [6.156, 10.091, 8.087], [8.759, 9.28, 8.996], [3.899, 4.921, 9.171], [4.74, 1.378, 7.55], [4.923, 7.986, 1.965], [9.768, 1.146, 8.823], [6.729, 5.743, 9.254], [7.122, 7.92, 0.397], [1.064, 2.576, 3.929], [1.655, 4.9, 3.902], [1.75, 5.321, 10.591], [7.868, 6.437, 6.012], [5.164, 1.49, 0.678], [4.103, 10.812, 9.582], [7.898, 0.926, 2.305], [8.999, 10.288, 6.659], [1.305, 0.476, 10.316], [10.269, 9.996, 0.068], [3.006, 8.32, 3.882], [0.35, 7.12, 4.3], [1.351, 9.628, 5.599], [7.32, 0.233, 10.438]], "Si": [[7.551, 4.887, 6.042], [0.334, 4.025, 4.374], [3.285, 5.143, 4.038], [8.952, 0.238, 5.284], [1.264, 2.285, 2.293], [4.675, 10.815, 8.03], [3.449, 7.606, 2.492], [2.951, 4.278, 10.329], [6.741, 0.406, 3.329]]}}, "run_times": ["melt and quench on the learned potential PET-MAD-S 1.6 (with VASP's single points, to correct its pressure), 6 runs (98 to 103 atoms): 5,070 to 8,109 s each on 4 vCPUs (AMD EPYC).", "r²SCAN+rVV10 relaxation in VASP, 6 runs (98 to 103 atoms): 339 to 1,768 s each on 16 vCPUs (AMD EPYC, Intel Xeon).", "r²SCAN response to a field in VASP, 4 runs (98 to 103 atoms): 2,153 to 2,302 s each on 16 vCPUs (AMD EPYC).", "r²SCAN+rVV10 force constants in VASP, 4 runs (98 to 103 atoms): 996 to 1,508 s each on 16 vCPUs (AMD EPYC).", "r²SCAN+rVV10 elastic constants in VASP, 6 runs (98 to 103 atoms): 1,143 to 2,001 s each on 16 vCPUs (AMD EPYC, Intel Xeon).", "HSE06 levels in VASP, 4 runs (98 to 103 atoms): 306 to 403 s each on 16 vCPUs (AMD EPYC).", "r²SCAN optical spectrum in VASP, 4 runs (98 to 103 atoms): 802 to 1,250 s each on 16 vCPUs (AMD EPYC, Intel Xeon)."]}